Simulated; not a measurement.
{"formula": "CoPt6Cu", "space_group": "P4/mmm", "property": "magnetic ground state among collinear orders", "method": {"name": "r²SCAN", "program": "dft", "known_error": "On metals of V to Ni other than oxides and halides in our tests, it told rightly whether a magnet has a net moment or is an antiferromagnet in 82 of 96, made strong magnets' net moments 14% too large on average, and gave moments to 13 of 22 that have no magnetic order. Its competing phases and elements may have used any of our builds. Put on one zero, their energies agreed within 0.13 meV per atom in nine of ten, but about one magnetic run in fifty ended in another state."}, "notes": ["The moments are spins alone, and a site's is that within a sphere whose radius is about 0.4 of its atom's shortest bond.", "A label such as Pt3 counts that element's sites, in the structure's order.", "The values with spin–orbit coupling rest on a further run, with no atom moved and the spins started along c. All the others leave it out.", "Plain r²SCAN's moments in the antiferromagnetic metals that we tested were about right where the measured ones are large, but 1 to 2 μB too high where those are about 2 μB or less. Plain r²SCAN also gives moments, small or large, to many metals that have no magnetic order."], "caution": "Some of these results are doubtful; see the notes after them.", "values": {"magnetic_order": "antiferromagnetic", "kind_of_order_is_decided_in_this_method": true, "net_moment_μB_per_formula_unit": 0.0, "site_moments_μB": {"Co": [2.33, -2.33], "Pt3": [0.05, -0.05, 0.0]}, "with_spin_orbit": {"sizes_of_spin_moments_μB": {"Co": 2.3}}, "without_it_on_the_same_k_points": {"sizes_of_spin_moments_μB": {"Co": 2.32}}, "list_of_orders": [{"order": "the ground state's order (spins opposed in half of the Co–Co pairs at 3.86 Å and none at 7.76 Å)", "energy_meV_per_magnetic_atom": -47}, {"order": "spins opposed in half of the Co–Co pairs at 3.86 Å and all at 7.76 Å", "energy_meV_per_magnetic_atom": -37}, {"order": "parallel spins", "energy_meV_per_magnetic_atom": 0}, {"order": "spins opposed in all of the Co–Co pairs at 3.86 Å and none at 7.76 Å", "energy_meV_per_magnetic_atom": 9.7}]}, "measured": ["Measured on CuCoPt6 (alloy, Pm-3m): saturation moment per atom 0.35 μB (5 K, SQUID magnetization at 5 T)."], "structure": {"cell": {"a": 3.864, "c": 7.743}, "sites": [["Co", "1a", 0, 0, 0], ["Pt", "1c", 0.5, 0.5, 0], ["Pt", "1d", 0.5, 0.5, 0.5], ["Pt", "4i", 0, 0.5, 0.2494], ["Cu", "1b", 0, 0, 0.5]], "relaxed_in": "r²SCAN", "starting_structure": "a calculated one from the Alexandria database"}, "ground_state": {"method": "r²SCAN", "program": "dft", "energy_above_hull_meV_per_atom": 0}, "notes_on_the_results": {"notes": ["By their coarse meshes of k-points, the list's energies can be several meV off.", "Spins are opposed in half of the Co–Co pairs at 3.86 Å and in all at 5.46 Å. The spins form alternating (100) layers, 3.9 Å apart.", "This is the lowest state found from seven collinear starts. The list's distances and energies, per Co, are from rougher runs with fewer k-points, on the structure relaxed from parallel spins. With the two compared states relaxed and with the full k-points, this state lies 39 meV per Co below parallel spins. The list leaves out further states, from +45 up."]}}